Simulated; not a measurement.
{"formula": "Cu3Mg3(AsO4)4", "space_group": "P2_1/c", "property": "Bader charges", "method": {"name": "r²SCAN+U (U = 3 eV on Cu), with Bader's analysis of the density", "program": "our DFT code", "known_error": "In our tests on over 100 crystals, our DFT code's and VASP's mean charges of an element differed by 0.01 e in the median, and by about 0.3 e at most, in perchlorates, where our DFT code's match a calculation with all the electrons."}, "notes": ["Sites are numbered by element in the order of the structure's list, and are given only where an element's atoms differ by 0.05 e or more.", "A Bader charge is not an oxidation state: in a salt it's usually smaller, and in an alloy it also counts how the atoms share the space.", "Our own script averages the atoms' charges, and gives any maximum of the density on a bond between two like atoms of a non-metal or metalloid to those atoms.", "The remaining notes are on the crystal's structure and ground state.", "In our tests on ten oxides and oxychlorides of divalent Cu, the gap in r²SCAN with a U missed measured ones by 0.4 eV on average, and was from 1.0 too narrow to 0.4 too wide.", "r²SCAN+U can choose the wrong magnetic order, or give one to a crystal that really has none."], "caution": "The crystal's structure or ground state is in some doubt; see the notes after the results.", "structure": {"cell": {"a": 8.534, "b": 5.066, "c": 15.577, "beta": 112.08}, "sites": [["Cu", "2a", 0, 0, 0], ["Cu", "4e", 0.2981, 0.0019, 0.6232], ["Mg", "2d", 0.5, 0, 0.5], ["Mg", "4e", 0.1861, 0.5449, 0.7098], ["As", "4e", 0.0849, 0.4981, 0.8988], ["As", "4e", 0.4637, 0.5121, 0.3504], ["O", "4e", -0.0016, 0.1959, 0.1054], ["O", "4e", 0.0696, 0.7091, 0.0893], ["O", "4e", 0.1027, 0.0898, 0.3015], ["O", "4e", 0.2577, 0.0678, 0.4938], ["O", "4e", 0.3121, 0.5955, 0.2447], ["O", "4e", 0.346, 0.108, 0.1533], ["O", "4e", 0.4073, 0.6804, 0.4247], ["O", "4e", 0.4773, 0.1831, 0.3694]], "relaxed_in": "r²SCAN+U (U = 3 eV on Cu)", "starting_structure": "a calculated one from the Materials Project"}, "values": {"mean_charges_e": {"Cu": 1.27, "Mg": 1.78, "As": 2.85, "O": -1.28}, "charges_of_unlike_sites_e": {"O1": -1.25, "O2": -1.28, "O3": -1.3, "O4": -1.27, "O5": -1.29, "O6": -1.32, "O7": -1.29, "O8": -1.28}, "mean_basin_volumes_Å3": {"Cu": 10.2, "Mg": 5.0, "As": 7.6, "O": 14.8}}, "ground_state": {"method": "r²SCAN+U", "program": "our DFT code", "energy_above_hull_meV_per_atom": 11, "magnetic_order": "ferrimagnetic", "kind_of_order_is_decided_in_this_method": false}, "notes_on_the_results": {"notes": ["The remaining notes are on the crystal's structure and ground state.", "The magnetic order is undecided, since the lowest states are too close to rank with confidence.", "The gap depends on the order: in r²SCAN+U and on the same k-points, another state, with opposed spins and no net moment, has a gap that is 0.18 eV wider."]}, "run_times": {"this_property": ["Our DFT code, r²SCAN+U single point with Bader charges (52 atoms, 72 k-points, spin-polarised): 4.5 min on 16 vCPUs (Intel Xeon)."]}}